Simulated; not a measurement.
{"reaction": "[Co(NH₃)₅(H₂O)]²⁺ + NH₃ ⇌ [Co(NH₃)₆]²⁺ + H₂O", "what": "Binding of NH₃, to give Co(II) with 6 × ammonia, at a net charge of +2", "ligand": {"name": "ammonia", "as_a_neutral_molecule": "NH₃", "SMILES_without_its_movable_protons,_and_with_its_donors_numbered": "[NH3:1]"}, "about": "An equilibrium in water at 25 °C and infinite dilution, of the sort that decides what wet etches, cleans and polishes dissolve and keep in solution. A complex here has one central atom, and is given in its lowest form found, with whatever number of bound waters that has. Ions and ligands are crossed to fill series, so many of these species would really precipitate, polymerise or react further, or form too slowly to be seen, and none of that is considered.", "series": ["Binding of NH₃, to give M(II) with 6 × ammonia, at a net charge of +2", "Binding of L, with a charge of 0, to give Co(II) with 6 × L, at a net charge of +2", "Binding of NH₃, to give Co(II) with n × ammonia, at a net charge of +2"], "method": {"solvent": "There are two models of the water, both inside a continuum. The fuller one gives each solute 12 explicit outer waters, beyond any that are bound to its centre. The other has no outer waters. The continuum has no hydrogen bonds, and hydrates small or highly charged ions too weakly, so without outer waters a reaction that neutralises charge is often too favourable by many powers of ten.", "structures": "The learned potential OrbMol-v2, with a cheap continuum and corrections from DFT, searched the number of bound waters, the donors, the protons' places, the shape and the conformation. The lowest forms were then relaxed in B3LYP-D4 by PySCF, in C-PCM water with SMD's radii, with def2-SVP on H to F, def2-TZVP on heavier atoms (less the main groups' f functions), and diffuse functions on N, chalcogens and halogens. They were ranked by their free energy in ωB97M-V, the main method, less 8 kJ/mol for each bound water, which is our estimate of its gain from outer waters. The lowest was given outer waters, as were any close second and any likely form with one or two more bound waters, which may last only among outer ones. The lowest of those was then taken, by that method and the potential's vibrations, or by DFT's own where those were in doubt. It's used in every method. The model with no outer waters uses the form from which that cluster was begun, which needn't be its own lowest. Except under its clusters, a species is described below as it is with no outer waters.", "outer_waters": "The learned potential searched about 250 arrangements of the outer waters on that form, and B3LYP-D4 relaxed the whole of the likeliest cluster in which the solute keeps its protons and ligands. Its vibrations are from one-sided differences of DFT's forces, less the potential's estimate of their anharmonic error. A solute X has the chemical potential of X(H₂O)₁₂, less that of (H₂O)₁₂ at a twelfth of the liquid's concentration. One minimum so stands for the liquid's many arrangements. Bound waters may come off as it relaxes, which leaves more than 12 outer ones, and those further ones are subtracted at water's own chemical potential. The solute's conformation isn't searched again among the waters, so it may keep an inner hydrogen bond that they would really open. A free ligand, or an ion with only water's ligands, usually has the mean of two or three independent searches. Any CCSD(T) value with outer waters is ωB97M-V's, plus what CCSD(T) changes in the reaction without them, in which each proton is for this counted as H₃O⁺ less H₂O. There is none if a species has another form among the waters.", "free_energies": "All methods share the terms for nuclear motion: a rigid rotor with B3LYP-D4's unscaled harmonic vibrations, from differences of its forces, with Grimme's free-rotor entropy for modes under about 100 cm⁻¹. Small imaginary wavenumbers, which waters' nearly free turns often give, count as real. The terms include the spin's multiplicity and the symmetry number, which for a complex and its clusters is that of its donors on the nearest ideal polyhedron, halved if it's chiral and its ligand isn't. A linear complex has the whole molecule's, if that is larger. Other forms, conformers and orbital degeneracy aren't counted. Solutes are at 1 mol/L, and water is the pure liquid.", "energies": "Final energies are single points by PySCF, in the def2-TZVPD basis with density fitting, in SMD's continuum of water at 25 °C, with SMD18's radii for Br and I and at least 2 Å for each metal. Elements past Kr have def2's scalar-relativistic core potentials, and there is no other relativity, no spin–orbit coupling and no counterpoise correction. The second continuum is C-PCM, with 1.2 times the van der Waals radii (1.32 Å for H, and at least 2.4 Å for metals) and no surface tensions. The values in a vacuum are on the same structures. There most ions with two or more negative charges don't bind their last electrons, which only the basis holds in. Open shells are unrestricted. Several fillings of the centre's open shell were tried where its levels lie close.", "water": "With outer waters, a water molecule's chemical potential is the step from (H₂O)₁₂ to (H₂O)₁₃, by the means of about 16 searches of each. Without them, it's that of one molecule in the continuum, at 55.34 mol/L.", "properties": "Charges, spins and Wiberg's bond orders are of ωB97M-V's orbitals in SMD, in intrinsic atomic orbitals that are built on the free atoms' Hartree–Fock orbitals. The frontier levels are that calculation's too, where the lowest empty one is often a diffuse state, and the dipole is about the centre of mass.", "tests": "Of 464 species that were searched again with twice the starts, 13 came out over 14 kJ/mol lower with outer waters, which is 2.5 powers of ten in a constant, and 13 as much higher. The largest fall was 25 kJ/mol. Of 925 searches of outer waters on ions that had several, 1 ended over 25 kJ/mol above their middle one, or the lower of two. Such a stray is left out, but wouldn't be noticed in a complex with a ligand, which nearly always has only one. In 189 reactions with no outer waters, ωB97M-V/def2-QZVPPD was 2.9 kJ/mol from the main method on average (4.2% of their free energies' mean size). In 189 reactions with no outer waters, ωB97M-V by Psi4 was 0.9 kJ/mol from the main method on average (1.3% of their free energies' mean size).", "runs": "The runs below include those on rival forms, whose warnings needn't apply to the forms that are used."}, "doubts": ["Some of these results are doubtful; see the notes after them."], "results": [{"model": "with 12 outer waters", "equation": "[Co(NH₃)₅(H₂O)]²⁺ + NH₃ ⇌ [Co(NH₃)₆]²⁺ + H₂O", "known_error": "Against 553 binding constants that were measured, or follow from measured constants, ωB97M-V's values with 12 outer waters were 2.5 powers of ten off on average (50% of their mean size), with a mean error of +1.8. The other methods' average misses were: PBE0-D3(BJ) 3.3, r²SCAN-D4 2.9, CCSD(T) 2.5 (on 131). Between like-charged cases that differ only in the ion or the ligand, the 2741 changes were off by 67% of their measured mean size, and 92% of the 1754 of a power of ten or more had the right sign. Within one oxidation state, the 2708 changes were off by 67% of their measured mean size, and 92% of the 1736 of a power of ten or more had the right sign. The check of ωB97M-V, whose marks were 2 powers of ten, 50% and 85%, was missed. For the 270 with a ligand that we class, like this one, as binding by one donor, the mean error was +0.3, with a standard deviation of 1.9. For the 78 with this case's charges, the mean error was +2.4, with a standard deviation of 1.8. For the 52 with this ion, the mean error was +2.8, with a standard deviation of 2.4. For the 23 with this ligand, the mean error was +1.3, with a standard deviation of 1.1.", "scatter": "Independent searches of one solute's outer waters scatter by about 6 kJ/mol, which here is a standard deviation of about 1.5 in the value.", "log₁₀ K of binding": {"ωB97M-V": 0.8, "PBE0-D3(BJ)": 0.1, "r²SCAN-D4": -0.1}, "agreement": "The 3 methods differ in sign, and span 0.9. They share the structures and the model of the water, whose errors aren't in that spread."}, {"model": "with no outer waters", "equation": "[Co(NH₃)₅(H₂O)]²⁺ + NH₃ ⇌ [Co(NH₃)₆]²⁺ + H₂O", "known_error": "Against 553 binding constants that were measured, or follow from measured constants, ωB97M-V's values with no outer waters were 9.3 powers of ten off on average (185% of their mean size), with a mean error of +9.3. The other methods' average misses were: PBE0-D3(BJ) 10.0, r²SCAN-D4 10.1, LC-ωPBE-D3(BJ) 10.4, CCSD(T) 9.1 (on 188). Between like-charged cases that differ only in the ion or the ligand, the 2741 changes were off by 121% of their measured mean size, and 93% of the 1754 of a power of ten or more had the right sign. Within one oxidation state, the 2708 changes were off by 120% of their measured mean size, and 93% of the 1736 of a power of ten or more had the right sign. The check of ωB97M-V, whose marks were 2 powers of ten, 50% and 85%, was missed. For the 270 with a ligand that we class, like this one, as binding by one donor, the mean error was +6.9, with a standard deviation of 5.1. For the 78 with this case's charges, the mean error was +4.3, with a standard deviation of 3.5. For the 52 with this ion, the mean error was +7.8, with a standard deviation of 5.1. For the 23 with this ligand, the mean error was +3.0, with a standard deviation of 1.5.", "log₁₀ K of binding": {"ωB97M-V": 1.7, "PBE0-D3(BJ)": 2.2, "r²SCAN-D4": 1.7, "LC-ωPBE-D3(BJ)": 2.3}, "agreement": "The 4 methods agree in sign, and span 0.6, or 35% of ωB97M-V's value. They share the structures and the model of the water, whose errors aren't in that spread.", "in_another_continuum": {"ωB97M-V in C-PCM": 1.0}}], "free_energy's_parts_kJ_per_mol": {"ωB97M-V energy in a vacuum": -27.7, "ωB97M-V SMD solvation": 1.0, "B3LYP-D4 nuclear motion, with spin and symmetry": 17.2, "total with no outer waters": -9.5, "ωB97M-V change to the model with outer waters": 5.0, "total with 12 outer waters": -4.4}, "species": [{"species": "[Co(NH₃)₅(H₂O)]²⁺", "spin": "quartet", "spins_tried": ["quartet", "doublet"], "ωB97M-V_⟨S²⟩": 3.755, "coordination_number": 6, "shape": "octahedral", "opposite_each_other": ["H₂O and NH₃", "NH₃ and NH₃", "NH₃ and NH₃"], "bonds_to_the_centre": [{"donor": "NH₃", "B3LYP-D4_lengths_Å": [2.171, 2.173, 2.175, 2.189, 2.192], "ωB97M-V_bond_orders": [0.19, 0.19, 0.19, 0.19, 0.19]}, {"donor": "H₂O", "B3LYP-D4_lengths_Å": [2.264], "ωB97M-V_bond_orders": [0.11]}], "ωB97M-V_charges_e": {"Co": 1.37, "NH₃, on average": 0.11, "H₂O": 0.07}, "ωB97M-V_spin_on_the_centre": 2.77, "most_positive_proton": {"on": "O", "ωB97M-V_charge_e": 0.425, "B3LYP-D4_bond_length_Å": 0.97}, "ωB97M-V_levels_eV": {"highest filled": -9.09, "lowest empty": 0.657}, "ωB97M-V_dipole_D": 1.88, "ωB97M-V_SMD_solvation_energy_kJ_per_mol": -794.9, "B3LYP-D4_zero_point_energy_kJ_per_mol": 558.8, "symmetry_number": 4, "searched": {"relaxations by the learned potential": 1320, "constitutions ranked by DFT": 14, "forms that DFT began to relax": 28}, "other_forms": [{"form": "[Co(NH₃)₅]²⁺", "spin": "quartet", "shape": "trigonal bipyramidal", "donors": {"NH₃": 5}, "free_energy_above_it_with_no_outer_waters_kJ_per_mol": {"ωB97M-V": 11.7, "PBE0-D3(BJ)": 6.3, "r²SCAN-D4": 10.1, "LC-ωPBE-D3(BJ)": 4.4}}, {"form": "[Co(NH₃)₅(H₂O)]²⁺", "spin": "doublet", "shape": "octahedral", "donors": {"NH₃": 5, "H₂O": 1}, "free_energy_above_it_with_no_outer_waters_kJ_per_mol": {"ωB97M-V": 34.9, "PBE0-D3(BJ)": 43.0, "r²SCAN-D4": 14.9, "LC-ωPBE-D3(BJ)": 19.1}}], "forms_compared_with_outer_waters": {"about": "Each is from its own search, and as DFT left it. Their free energies are by ωB97M-V and the learned potential's vibrations, and are unsure by about 10 kJ/mol. ", "forms": [{"form": "[Co(NH₃)₅(H₂O)]²⁺", "spin": "quartet", "shape": "octahedral", "donors": {"NH₃": 5, "H₂O": 1}, "free_energy_kJ_per_mol": 0}, {"form": "[Co(NH₃)₅(H₂O)]²⁺", "spin": "doublet", "shape": "octahedral", "donors": {"NH₃": 5, "H₂O": 1}, "free_energy_kJ_per_mol": 26}]}, "its_clusters_with_outer_waters": [{"hydrogen_bonds_given_to_the_outer_waters": 7, "hydrogen_bonds_taken_from_them": 1, "ωB97M-V_charge_on_them_e": 0.21, "B3LYP-D4_bonds_to_the_centre_Å": {"NH₃": [2.176, 2.183, 2.183, 2.189, 2.195], "H₂O": [2.242]}, "ωB97M-V_chemical_potential_less_that_with_no_outer_waters_kJ_per_mol": 19.6}]}, {"species": "NH₃", "spin": "singlet", "most_positive_proton": {"on": "N", "ωB97M-V_charge_e": 0.304, "B3LYP-D4_bond_length_Å": 1.023}, "ωB97M-V_most_negative_donor's_charge_e": -0.91, "ωB97M-V_levels_eV": {"highest filled": -10.225, "lowest empty": 1.528}, "ωB97M-V_dipole_D": 2.06, "ωB97M-V_SMD_solvation_energy_kJ_per_mol": -13.8, "B3LYP-D4_zero_point_energy_kJ_per_mol": 88.7, "symmetry_number": 3, "searched": {"relaxations by the learned potential": 88, "constitutions ranked by DFT": 1, "forms that DFT began to relax": 1}, "its_clusters_with_outer_waters": [{"hydrogen_bonds_given_to_the_outer_waters": 0, "hydrogen_bonds_taken_from_them": 1, "ωB97M-V_charge_on_them_e": -0.11, "ωB97M-V_chemical_potential_less_that_with_no_outer_waters_kJ_per_mol": 13.4}, {"hydrogen_bonds_given_to_the_outer_waters": 0, "hydrogen_bonds_taken_from_them": 1, "ωB97M-V_charge_on_them_e": -0.12, "ωB97M-V_chemical_potential_less_that_with_no_outer_waters_kJ_per_mol": 7.4}, {"hydrogen_bonds_given_to_the_outer_waters": 1, "hydrogen_bonds_taken_from_them": 1, "ωB97M-V_charge_on_them_e": -0.1, "ωB97M-V_chemical_potential_less_that_with_no_outer_waters_kJ_per_mol": 12.0}]}, {"species": "[Co(NH₃)₆]²⁺", "spin": "quartet", "spins_tried": ["quartet", "doublet"], "ωB97M-V_⟨S²⟩": 3.756, "coordination_number": 6, "shape": "octahedral", "bonds_to_the_centre": [{"donor": "NH₃", "B3LYP-D4_lengths_Å": [2.202, 2.202, 2.203, 2.204, 2.204, 2.205], "ωB97M-V_bond_orders": [0.18, 0.18, 0.18, 0.18, 0.18, 0.18]}], "ωB97M-V_charges_e": {"Co": 1.36, "NH₃, on average": 0.11}, "ωB97M-V_spin_on_the_centre": 2.76, "most_positive_proton": {"on": "N", "ωB97M-V_charge_e": 0.324, "B3LYP-D4_bond_length_Å": 1.023}, "ωB97M-V_levels_eV": {"highest filled": -9.074, "lowest empty": 0.779}, "ωB97M-V_dipole_D": 0.04, "ωB97M-V_SMD_solvation_energy_kJ_per_mol": -777.0, "B3LYP-D4_zero_point_energy_kJ_per_mol": 593.6, "B3LYP-D4_symmetric_stretch_of_the_bonds_to_the_centre_cm⁻¹": 336, "symmetry_number": 24, "searched": {"relaxations by the learned potential": 1584, "constitutions ranked by DFT": 7, "forms that DFT began to relax": 14}, "other_forms": [{"form": "[Co(NH₃)₆]²⁺", "spin": "doublet", "shape": "octahedral", "donors": {"NH₃": 6}, "free_energy_above_it_with_no_outer_waters_kJ_per_mol": {"ωB97M-V": 40.9, "PBE0-D3(BJ)": 50.9, "r²SCAN-D4": 22.2, "LC-ωPBE-D3(BJ)": 27.6}}], "B3LYP-D4_harmonic_wavenumbers_cm⁻¹": "48i 46i 32i 12i 19 58 108 111 138 144 155 166 171 178 180 240 242 304 312 314 336 455 457 459 497 503 523 531 551 554 558 563 572 1171 1172 1174 1178 1183 1190 1587 1589 1590 1591 1591 1592 1593 1595 1596 1598 1599 1600 3451 3452 3452 3452 3452 3454 3564 3565 3565 3566 3566 3567 3568 3568 3568 3569 3569 3569", "B3LYP-D4_atoms_Å": "Co 0.000 0.000 0.000; N 0.278 -1.612 -1.475; H -0.332 -2.416 -1.310; H 1.234 -1.973 -1.500; H 0.071 -1.286 -2.423; N -1.161 -1.358 1.292; H -2.011 -0.916 1.652; H -1.461 -2.202 0.799; H -0.633 -1.675 2.108; N 1.159 1.382 -1.269; H 1.808 0.896 -1.892; H 1.727 2.019 -0.704; H 0.574 1.973 -1.864; N -1.882 0.553 -1.004; H -2.328 1.375 -0.591; H -1.737 0.772 -1.993; H -2.575 -0.199 -0.975; N 1.893 -0.552 0.984; H 1.746 -0.973 1.905; H 2.435 -1.231 0.444; H 2.505 0.254 1.132; N -0.274 1.611 1.476; H -0.172 1.260 2.432; H 0.407 2.367 1.374; H -1.199 2.045 1.428", "forms_compared_with_outer_waters": {"about": "Each is from its own search, and as DFT left it. Their free energies are by ωB97M-V and the learned potential's vibrations, and are unsure by about 10 kJ/mol. ", "forms": [{"form": "[Co(NH₃)₆]²⁺", "spin": "quartet", "shape": "octahedral", "donors": {"NH₃": 6}, "free_energy_kJ_per_mol": 0}, {"form": "[Co(NH₃)₆]²⁺", "spin": "doublet", "shape": "octahedral", "donors": {"NH₃": 6}, "free_energy_kJ_per_mol": 13}]}, "its_clusters_with_outer_waters": [{"hydrogen_bonds_given_to_the_outer_waters": 6, "hydrogen_bonds_taken_from_them": 0, "ωB97M-V_charge_on_them_e": 0.17, "B3LYP-D4_bonds_to_the_centre_Å": {"NH₃": [2.193, 2.196, 2.204, 2.205, 2.206, 2.213]}, "ωB97M-V_chemical_potential_less_that_with_no_outer_waters_kJ_per_mol": 26.5}], "the_first_cluster's_B3LYP-D4_atoms_Å": "Co 0.000 0.000 0.000; N -0.436 -1.817 -1.168; H -0.575 -2.649 -0.592; H 0.344 -2.027 -1.797; H -1.269 -1.723 -1.752; N -0.915 -0.970 1.756; H -0.957 -0.369 2.582; H -1.869 -1.292 1.581; H -0.366 -1.796 2.013; N 0.871 0.938 -1.781; H 1.760 0.513 -2.048; H 1.061 1.933 -1.653; H 0.241 0.846 -2.582; N -1.952 0.815 -0.648; H -2.075 1.809 -0.440; H -2.027 0.714 -1.665; H -2.755 0.331 -0.240; N 1.955 -0.819 0.576; H 1.880 -1.497 1.337; H 2.384 -1.315 -0.206; H 2.628 -0.103 0.855; N 0.441 1.800 1.197; H 0.914 1.572 2.074; H 1.053 2.451 0.693; H -0.401 2.321 1.450; O 4.177 -0.216 -2.259; H 3.890 0.346 -3.018; H 3.580 -0.999 -2.277; O 0.886 -3.507 1.966; H 1.395 -3.770 1.166; H 1.239 -4.054 2.704; O 2.507 3.446 -0.514; H 3.152 2.715 -0.325; H 2.853 4.221 -0.047; O 4.151 1.342 -0.048; H 4.170 0.756 -0.851; H 5.076 1.582 0.115; O 2.609 3.803 -3.231; H 1.726 4.085 -3.513; H 2.546 3.705 -2.247; O 2.042 -4.244 -0.486; H 1.227 -4.722 -0.796; H 2.730 -4.922 -0.415; O 3.358 1.413 -4.344; H 3.049 2.269 -3.954; H 2.565 1.022 -4.742; O 2.425 -2.376 -2.463; H 2.634 -2.849 -3.282; H 2.364 -3.078 -1.770; O -1.526 -4.443 1.074; H -0.699 -4.066 1.470; H -2.122 -3.687 0.965; O 1.855 -5.061 4.061; H 2.318 -4.546 4.741; H 1.143 -5.512 4.543; O -0.316 -5.394 -1.195; H -0.680 -4.962 -1.983; H -0.855 -5.049 -0.440; O -1.491 0.302 -3.710; H -1.439 -0.643 -3.921; H -1.896 0.702 -4.495"}], "notes_on_the_results": {"doubts": ["[Co(NH₃)₆]²⁺: In a cluster with outer waters: It has an imaginary wavenumber of 101i cm⁻¹, which was counted as real, so it may not be a minimum."]}, "run_times": ["a search by a learned potential (OrbMol-v2, with a cheap continuum), with single points by B3LYP-D4 in C-PCM water in PySCF, 8 runs (24 to 28 atoms): 134 to 364 s each on 16 vCPUs (AMD EPYC, Intel Xeon).", "relaxation of the likeliest forms by B3LYP-D4 in C-PCM water, in PySCF, 8 runs (24 to 25 atoms): 239 to 885 s each on 8 vCPUs (AMD EPYC, Intel Xeon).", "a search by a learned potential (OrbMol-v2, with a cheap continuum), with single points and forces by B3LYP-D4 in C-PCM water in PySCF, 4 runs (24 to 28 atoms): 173 to 312 s each on 16 vCPUs (AMD EPYC, Intel Xeon).", "a search by a learned potential (OrbMol-v2, with a cheap continuum), with single points by B3LYP-D4 in C-PCM water in PySCF, 2 runs (3 to 4 atoms): 18 to 19 s each on 8 vCPUs (AMD EPYC, Intel Xeon).", "relaxation of the likeliest forms by B3LYP-D4 in C-PCM water, in PySCF, 2 runs (3 to 4 atoms): 17 to 23 s each on 4 vCPUs (AMD EPYC).", "vibrations by B3LYP-D4 in C-PCM water, in PySCF, 2 runs (3 to 4 atoms): 5 to 7 s each on 4 vCPUs (AMD EPYC).", "def2-TZVPD single points in PySCF, in four functionals in SMD water, and in ωB97M-V also in C-PCM and a vacuum, 12 runs (3 to 25 atoms): 11 to 1,113 s each on 4 vCPUs (AMD EPYC, Intel Xeon).", "vibrations by B3LYP-D4 in C-PCM water, in PySCF, 5 runs (21 to 25 atoms): 364 to 812 s each on 16 vCPUs (AMD EPYC, Intel Xeon).", "a search of outer waters by a learned potential (OrbMol-v2, with a cheap continuum), 7 runs (40 to 61 atoms): 514 to 1,469 s each on 32 vCPUs (AMD EPYC).", "relaxation with outer waters by B3LYP-D4 in C-PCM water, in PySCF, 7 runs (40 to 61 atoms): 252 to 4,409 s each on 16 vCPUs (AMD EPYC, Intel Xeon).", "def2-TZVPD single points in PySCF, in three functionals in SMD water, 4 runs (60 to 61 atoms): 1,464 to 2,108 s each on 16 vCPUs (AMD EPYC, Intel Xeon).", "vibrations with outer waters by B3LYP-D4 in C-PCM water, in PySCF, 11 runs (40 to 61 atoms): 763 to 2,455 s each on 32 vCPUs (AMD EPYC, Intel Xeon).", "def2-TZVPD single points in PySCF, in three functionals in SMD water, 3 runs (40 atoms): 663 to 699 s each on 8 vCPUs (AMD EPYC)."]}